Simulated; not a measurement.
{"formula": "Mg30CoCrO32", "space_group": "P4/mmm", "property": "refractive index and optical absorption", "method": {"name": "r²SCAN+U by independent particles, moved to HSE06's gap, without excitons, local fields, phonons or spin–orbit coupling", "program": "dft", "known_error": "We have no test on magnets, and in our tests on 54 other crystals with direct gaps over 1.2 eV, it missed the refractive index measured below the gap by 3% on average."}, "notes": ["In a magnet one shift for all transitions is crude, and those within an ion's own shell, which colour many such crystals, are missing.", "The onsets share the error of HSE06's gap. In our tests on 44 magnetic insulators of 3d metals, HSE06 missed the measured gap, mostly an edge of absorption, by 0.7 eV on average, and was usually too wide.", "The remaining notes are on the crystal's structure and ground state.", "In our tests on oxides, the gap in r²SCAN with a U missed measured ones by 0.5 eV on average, and was about as often too wide as too narrow.", "r²SCAN+U can choose the wrong magnetic order, or give one to a crystal that really has none."], "caution": "Some of these results are doubtful; see the notes after them.", "structure": {"cell": {"a": 8.418, "c": 8.413}, "sites": [["Mg", "1a", 0, 0, 0], ["Mg", "1c", 0.5, 0.5, 0], ["Mg", "2e", 0, 0.5, 0.5], ["Mg", "2f", 0, 0.5, 0], ["Mg", "4j", 0.2487, 0.2487, 0], ["Mg", "4k", 0.2452, 0.2452, 0.5], ["Mg", "8s", 0.2468, 0, 0.2522], ["Mg", "8t", 0.2475, 0.5, 0.2491], ["Co", "1b", 0, 0, 0.5], ["Cr", "1d", 0.5, 0.5, 0.5], ["O", "2g", 0, 0, 0.2382], ["O", "2h", 0.5, 0.5, 0.2577], ["O", "4i", 0, 0.5, 0.2497], ["O", "4l", 0.2525, 0, 0], ["O", "4m", 0.264, 0, 0.5], ["O", "4n", 0.2527, 0.5, 0], ["O", "4o", 0.2596, 0.5, 0.5], ["O", "8r", 0.2507, 0.2507, 0.2507]], "relaxed_in": "r²SCAN+U (U = 2.3 eV on Co and 1 eV on Cr)", "starting_structure": "a calculated one from the Materials Project"}, "values": {"refractive_index_at_long_wavelengths": 1.74, "electronic_permittivity": 3.03, "refractive_index_at_589_nm": 1.77, "refractive_index_at_589_nm_by_polarisation": {"across c": 1.77, "along c": 1.75}, "birefringence_at_long_wavelengths": 0.008, "birefringence_at_589_nm": 0.021, "abbe_number": null, "onset_of_direct_absorption_at_1_per_μm_eV": 2.57, "onset_above_band_gap_eV": 0.77, "onset_of_direct_absorption_at_10_per_μm_eV": 6.43, "direct_absorption_at_589_nm_per_μm": 0, "efficiency_of_an_ideal_solar_cell_0.5_μm_thick_by_direct_absorption_percent": 3.0}, "ground_state": {"method": "r²SCAN+U", "program": "dft", "energy_above_hull_meV_per_atom": 29, "magnetic_order": "ferromagnetic", "kind_of_order_is_decided_in_this_method": false}, "notes_on_the_results": {"notes": ["Every transition is moved up by 0.77 eV, which makes the least direct gap 2.50 eV, as in HSE06. The band gap in HSE06 is 1.80 eV, and without phonons nothing is absorbed between the two. The calculated cell is nearly 32 copies of a smaller one, whose bands it folds together, so the least direct gap here may be an indirect gap of that smaller cell.", "The transition across r²SCAN+U's least direct gap, at R in this cell's folded zone, is forbidden or nearly so: its Kane energy 2|p|²/m is under 0.01 eV. No transition at that point up to 3.0 eV higher has a mean Kane energy of 1 eV.", "Some polarisation reaches 1 per μm at 2.56 eV, but from 2.86 to 5.41 eV none does, and only at 5.50 eV do they all. By axis, it is first reached at 2.56 eV across c and 5.50 eV along c. In between, the strongest absorption falls back to 0.00 per μm, at 2.95 eV.", "Up to 9 eV, the mean ε₂, smoothed by 0.1 eV, has peaks of 0.23 at 2.8 eV and 1.6 at 7.4 eV.", "The mean index rises by 0.0736 from 656 to 486 nm, for an Abbe number of 10.4, which doesn't count, since the crystal absorbs at or near those wavelengths.", "Sunlight (AM1.5G) offers 19.7 mA/cm² above the band gap of 1.80 eV, of which a film 500 nm thick on a mirror, with no reflection at its front, absorbs 2.2 by direct transitions. With only the radiative loss of a perfect absorber with that gap, a film's efficiency would be 3.0%.", "A weaker band lies below the main absorption, and the onset at 1 per μm may be either's.", "The remaining notes are on the crystal's structure and ground state.", "The lowest calculated mixture of competing phases rests on the fitted energy of Co, with which that metal's compounds are usually off by 0.1 eV for each of its atoms, and seldom by over 0.3. Alloys and other metal-rich compounds of Co are left out in r²SCAN+U, and one of them might lower the mixture.", "The magnetic order is undecided, since the lowest states are too close to rank with confidence."]}, "run_times": {"this_property": ["HSE06 single point with band energies (64 atoms, 8 k-points, bands at 3 k-points, spin-polarised): 1.9 min on 32 vCPUs (Intel Xeon).", "r²SCAN+U single point with independent-particle optics (64 atoms, 150 k-points, 423 bands, k·p interpolation between the k-points, spin-polarised): 5.4 min on 16 vCPUs (Intel Xeon).", "r²SCAN+U single point with independent-particle optics (64 atoms, 150 k-points, 1 k-point for the optics, 92 empty bands, spin-polarised): 3.4 min on 16 vCPUs (Intel Xeon).", "Together these used 3.4 vCPU-hours."]}}